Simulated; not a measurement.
{"material": "amorphous Ge₂₂Se₇₈", "family": "selector and phase-change alloys", "design": {"base": "Se", "second": "Ge", "second_percent": 22, "third": null, "third_percent": 0, "fourth": null, "fourth_percent": 0}, "nominal_atomic_percent": {"Ge": 22.0, "Se": 78.0}, "method": "One cell of this glass, which learned potentials quenched from the melt and DFT then relaxed. One cell's values scatter about the glass's. The melts were cooled under a load, which was chosen to bring six trial glasses near their measured densities. So fast a quench leaves more disorder than a real glass has, and the composition may really crystallise or unmix. VASP then calculated the cells in r²SCAN+rVV10 at one k-point, without spin. A cell counts as relaxed if no force is over 0.15 eV/Å. A learned potential proposes how the ions follow a strain or a field, and directions in which it slides are pinned. That can leave one cell's modulus a fifth too high. The moduli are Voigt's averages, an upper bound. Neighbours are counted within 0.4 Å of the sum of their covalent radii but not across four-membered rings, and their means are over the atoms. The mean bond length averages each kind of bond's median. The formation energy is from the elements' crystals and molecules, whose runs had their own cutoff and k-meshes, with no correction. The electrons' responses are plain r²SCAN's. The spectrum is of independent electrons on a finer mesh, with the empty bands raised by HSE06's shift. Tauc's line is fitted where α is 100,000 to 400,000 per cm. The index is at 1550 nm, from that spectrum alone. The index leaves out the defects' absorption, below the Tauc gap or under 0.25 eV in r²SCAN. A nearly gapless cell's index can be a fifth from the others'.", "check_against_measurements": {"summary": "Against measurements on chalcogenide films and glasses, this method's mean error, and its root-mean-square error in a change, were: density 3% low and 4% (32 cases, and 1 with no value); Young's modulus 14% low and 20% (32 cases); index 7% high and 11% (18 cases); dielectric constant κ 4% high and 24% (8 cases, and 2 with no value); Tauc gap 22% low and 29% (27 cases). Over amorphous materials of all sorts, they were 1% high and 2% for 50 bond lengths, and 1% high and 13% for 53 coordination numbers. Between like materials the Tauc gap did no better than predicting no change. There were too few cases to judge dielectric constant κ. No formation energy or thermal conductivity was compared.", "properties": {"density": {"bar": "met", "least_change_taken_as_resolved": "10%"}, "Young's modulus": {"bar": "missed, with an error in a change of 20%, against a bar of 13% and 44% for predicting no change", "least_change_taken_as_resolved": "22%"}, "refractive index": {"bar": "missed, with an error in a change of 11%, against a bar of 3.5% and 22% for predicting no change", "least_change_taken_as_resolved": "13%"}, "mean bond length": {"bar": "missed, with an error in a change of 2.7% among films, against a bar of 2% and 22% for predicting no change", "least_change_taken_as_resolved": "4%"}, "mean coordination number": {"bar": "missed, with an error in a change of 13% (15% among films), against a bar of 10% and 69% for predicting no change", "least_change_taken_as_resolved": "17%"}}, "failed": {"Tauc gap, between like materials": "an error in a change of 29%, against a bar of 9% and 24% for predicting no change"}}, "atoms_in_the_cell": {"Ge": 22, "Se": 78}, "density_g_per_cm3": 4.145, "youngs_modulus_gpa": 12.101, "mean_coordination": 2.44, "mean_bond_length_angstrom": 2.376, "formation_energy_ev_per_atom": -0.117, "static_dielectric_constant": 7.599, "refractive_index": 2.443, "tauc_gap_ev": 1.858, "bulk_modulus_gpa": 9.286, "shear_modulus_gpa": 4.717, "electronic_dielectric_constant": 5.965, "hse06_gap_between_levels_at_gamma_ev": 2.081, "failures": [], "structure_from_the_learned_potential": {"cubic_cell_side_angstrom": 14.64, "positions_angstrom": {"Ge": [[10.624, 6.197, 4.204], [12.792, 13.315, 5.236], [4.206, 6.67, 13.686], [11.691, 2.598, 11.284], [10.721, 3.837, 1.462], [8.837, 1.416, 9.648], [10.255, 10.303, 13.226], [0.077, 0.613, 11.774], [11.038, 11.156, 6.589], [6.711, 13.828, 3.472], [7.251, 6.041, 5.193], [8.394, 6.571, 1.408], [0.827, 11.343, 11.679], [12.377, 0.957, 2.348], [2.469, 1.661, 9.597], [7.402, 12.333, 12.881], [0.122, 8.639, 9.152], [3.0, 2.263, 6.294], [2.675, 10.295, 3.849], [8.688, 12.504, 0.906], [6.816, 13.774, 9.673], [6.198, 2.56, 4.525]], "Se": [[1.906, 9.711, 10.339], [13.008, 13.521, 1.335], [6.778, 5.371, 9.413], [1.874, 6.519, 14.178], [1.993, 0.873, 13.204], [6.719, 0.448, 5.474], [6.639, 5.916, 2.912], [10.477, 1.532, 1.066], [0.674, 2.32, 5.83], [5.211, 4.495, 13.848], [12.164, 13.025, 7.519], [0.311, 10.418, 3.409], [7.555, 10.7, 7.909], [6.511, 1.461, 9.235], [0.45, 6.306, 9.636], [3.818, 0.063, 6.66], [7.404, 3.834, 6.1], [6.748, 6.458, 11.466], [12.718, 5.127, 6.808], [3.941, 3.291, 4.404], [1.733, 4.166, 13.92], [11.929, 11.773, 12.381], [12.934, 4.392, 0.857], [12.568, 4.647, 12.126], [9.08, 4.752, 0.045], [7.396, 8.06, 14.443], [10.033, 2.507, 7.939], [0.308, 2.379, 10.223], [5.633, 13.241, 11.674], [9.277, 6.957, 5.991], [1.258, 7.016, 3.673], [12.629, 9.662, 9.698], [5.592, 0.464, 1.81], [10.702, 7.967, 13.37], [0.471, 8.766, 6.822], [3.554, 3.641, 0.653], [1.375, 11.774, 0.609], [10.191, 3.917, 3.769], [12.631, 0.977, 12.812], [0.018, 13.227, 10.453], [11.751, 0.708, 4.642], [9.092, 13.835, 13.611], [0.279, 5.272, 7.514], [8.359, 10.463, 11.802], [4.581, 7.423, 11.478], [11.954, 6.208, 10.506], [2.571, 11.812, 13.238], [0.972, 11.057, 6.892], [9.001, 13.477, 3.016], [5.93, 12.376, 7.953], [13.66, 10.17, 12.683], [3.884, 11.761, 2.435], [3.402, 3.419, 8.329], [12.816, 6.663, 4.937], [0.1, 8.4, 2.203], [6.748, 7.48, 8.245], [5.187, 8.225, 0.58], [8.749, 11.211, 5.938], [3.172, 10.991, 6.089], [6.797, 2.449, 2.218], [0.539, 13.362, 4.946], [9.182, 13.699, 9.819], [9.935, 7.054, 11.332], [10.308, 7.615, 2.344], [5.496, 7.225, 6.305], [13.975, 2.74, 2.237], [10.202, 10.696, 0.935], [0.908, 0.846, 3.99], [12.135, 2.105, 8.944], [3.678, 1.544, 11.634], [0.673, 14.02, 1.029], [11.293, 9.134, 7.839], [9.352, 2.577, 11.648], [11.884, 11.297, 4.361], [5.848, 11.64, 3.837], [6.523, 11.716, 0.352], [2.229, 14.263, 8.342], [3.36, 8.018, 3.361]]}}, "structure_relaxed_by_dft": {"cubic_cell_side_angstrom": 14.593, "positions_angstrom": {"Ge": [[10.515, 6.164, 4.29], [12.888, 13.255, 5.162], [4.168, 6.756, 13.808], [11.66, 2.595, 11.222], [10.682, 3.873, 1.53], [8.836, 1.385, 9.514], [10.277, 10.246, 13.206], [0.093, 0.658, 11.775], [11.093, 11.096, 6.514], [6.638, 13.744, 3.373], [7.171, 5.974, 5.228], [8.319, 6.572, 1.466], [0.807, 11.335, 11.572], [12.389, 1.027, 2.384], [2.499, 1.658, 9.614], [7.467, 12.287, 12.741], [0.013, 8.718, 9.008], [3.02, 2.191, 6.306], [2.69, 10.11, 3.767], [8.718, 12.474, 0.862], [6.813, 13.697, 9.534], [6.159, 2.502, 4.513]], "Se": [[1.857, 9.784, 10.117], [12.958, 13.492, 1.409], [6.458, 5.346, 9.467], [1.833, 6.566, 14.299], [2.023, 0.793, 13.188], [6.657, 0.361, 5.421], [6.576, 5.829, 2.926], [10.481, 1.567, 1.106], [0.686, 2.251, 5.853], [5.207, 4.606, 13.912], [12.396, 12.846, 7.469], [0.316, 10.27, 3.393], [7.69, 10.623, 7.876], [6.515, 1.433, 9.047], [0.438, 6.407, 9.518], [3.845, 14.591, 6.737], [7.338, 3.761, 6.126], [6.671, 6.515, 11.467], [12.674, 5.059, 6.83], [3.91, 3.257, 4.408], [1.722, 4.224, 13.903], [11.967, 11.787, 12.499], [12.884, 4.484, 0.944], [12.557, 4.626, 12.069], [9.079, 4.798, 0.073], [7.366, 8.1, 14.466], [10.083, 2.485, 7.85], [0.356, 2.431, 10.244], [5.69, 13.263, 11.595], [9.17, 6.905, 6.095], [1.21, 6.865, 3.711], [12.474, 9.646, 9.705], [5.474, 0.482, 1.783], [10.668, 7.897, 13.384], [0.077, 8.975, 6.648], [3.528, 3.661, 0.684], [1.276, 11.753, 0.542], [10.082, 3.885, 3.82], [12.604, 1.03, 12.816], [14.504, 13.236, 10.446], [11.825, 0.721, 4.688], [9.234, 13.723, 13.471], [0.31, 5.26, 7.451], [8.411, 10.364, 11.723], [4.562, 7.595, 11.628], [11.924, 6.219, 10.475], [2.542, 11.706, 13.187], [1.013, 11.112, 6.761], [8.956, 13.493, 2.96], [5.934, 12.143, 7.936], [13.635, 10.073, 12.539], [3.857, 11.632, 2.354], [3.441, 3.393, 8.316], [12.747, 6.575, 4.948], [14.576, 8.215, 2.262], [6.581, 7.429, 8.258], [5.185, 8.357, 0.706], [8.809, 11.316, 5.909], [3.211, 10.688, 6.043], [6.759, 2.408, 2.198], [0.679, 13.351, 4.812], [9.179, 13.609, 9.68], [9.898, 7.013, 11.343], [10.197, 7.628, 2.465], [5.379, 7.151, 6.295], [13.96, 2.84, 2.289], [10.161, 10.619, 0.965], [0.971, 0.922, 3.917], [12.172, 2.078, 8.909], [3.702, 1.637, 11.643], [0.617, 14.062, 0.894], [11.161, 9.098, 7.816], [9.321, 2.546, 11.536], [11.863, 11.297, 4.252], [5.897, 11.496, 3.627], [6.545, 11.737, 0.261], [2.196, 14.201, 8.403], [3.303, 7.831, 3.209]]}}, "run_times": ["melt and quench on a learned NEP in LAMMPS, and an anneal on PET-MAD-S 1.6, 6 runs (100 atoms): 655 to 1,110 s each on 4 vCPUs (AMD EPYC, Intel Xeon).", "r²SCAN+rVV10 relaxation in VASP, 6 runs (100 atoms): 579 to 5,581 s each on 16 vCPUs (AMD EPYC, Intel Xeon).", "r²SCAN response to a field in VASP, 4 runs (100 atoms): 1,027 to 1,499 s each on 16 vCPUs (AMD EPYC, Intel Xeon).", "r²SCAN+rVV10 force constants in VASP, 4 runs (100 atoms): 448 to 564 s each on 16 vCPUs (Intel Xeon).", "r²SCAN+rVV10 elastic constants in VASP, 5 runs (100 atoms): 646 to 881 s each on 16 vCPUs (AMD EPYC, Intel Xeon).", "HSE06 levels in VASP, 4 runs (100 atoms): 151 to 216 s each on 16 vCPUs (AMD EPYC, Intel Xeon).", "r²SCAN optical spectrum in VASP, 4 runs (100 atoms): 406 to 620 s each on 16 vCPUs (AMD EPYC, Intel Xeon)."]}